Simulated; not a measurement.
{"formula": "C14H13BrO3", "space_group": "P-1", "property": "effective masses", "method": {"name": "r²SCAN+rVV10 without spin–orbit coupling or phonons, as the bare bands' conductivity masses, averaged over each edge's carriers at 300 K", "program": "The DFT code and BoltzTraP2 26.3.1"}, "notes": ["A carrier's mass is the harmonic mean over directions.", "The distance to the next band is the least at one k-point, among the states within 0.1 eV of the edge.", "A density-of-states mass gives the effective density of states at 300 K, and can lie under the conductivity mass where a band isn't parabolic.", "Values are capped at 50 mₑ. A heavier mass is only rough, and the interpolation's noise can make it far too light.", "Coordinates of k are in the reciprocal axes of the conventional cell.", "The remaining notes are on the crystal's structure and ground state.", "In a crystal of molecules, the gap in r²SCAN+rVV10 was typically 35 to 45% narrower than by G₀W₀ in our tests."], "caution": "The crystal's structure or ground state is in some doubt; see the notes after the results.", "structure": {"cell": {"a": 5.905, "b": 9.998, "c": 11.196, "alpha": 68.53, "beta": 83.52, "gamma": 84.79}, "sites": [["C", "2i", -0.0114, 0.4462, 0.1677], ["C", "2i", 0.0564, 0.2499, 0.5674], ["C", "2i", 0.0823, 0.1868, 0.4742], ["C", "2i", 0.2377, 0.0677, 0.8705], ["C", "2i", 0.236, 0.3199, 0.5851], ["C", "2i", 0.2219, 0.4959, 0.1393], ["C", "2i", 0.2385, 0.2576, 0.1631], ["C", "2i", 0.2875, 0.192, 0.3976], ["C", "2i", 0.3044, 0.1355, 0.289], ["C", "2i", 0.3677, 0.3886, 0.1325], ["C", "2i", 0.4422, 0.3237, 0.5106], ["C", "2i", 0.4631, 0.0257, 0.8151], ["C", "2i", 0.461, 0.9319, 0.7361], ["C", "2i", 0.4677, 0.2605, 0.4177], ["H", "2i", 0.0588, 0.8666, 0.5401], ["H", "2i", 0.1031, 0.7568, 0.3729], ["H", "2i", 0.0953, 0.0598, 0.82], ["H", "2i", 0.2147, 0.993, 0.9703], ["H", "2i", 0.2161, 0.3699, 0.6572], ["H", "2i", 0.2394, 0.176, 0.8723], ["H", "2i", 0.1789, 0.0539, 0.31], ["H", "2i", 0.254, 0.2164, 0.0843], ["H", "2i", 0.3316, 0.8524, 0.7813], ["H", "2i", 0.3722, 0.7312, 0.6417], ["H", "2i", 0.3956, 1.0022, 0.6444], ["H", "2i", 0.4488, 0.609, 0.8831], ["H", "2i", 0.4166, 0.6223, 0.4763], ["O", "2i", 0.0019, 0.3052, 0.1789], ["O", "2i", 0.1906, 0.4898, 0.8206], ["O", "2i", 0.3573, 0.9368, 0.1662], ["Br", "2i", 0.28, 0.6801, 0.1286]], "relaxed_in": "r²SCAN+rVV10", "starting_structure": "a measured one from the Crystallography Open Database"}, "values": {"electron_mass_mₑ": 9.5, "electron_masses_by_direction_mₑ": {"along a": 3.7, "at 7° from [01−1]": 25, "at 7° from [011]": "over 50"}, "electron_density_of_states_mass_mₑ": 7.7, "effective_density_of_conduction_states_at_300_K_per_cm3": 5.4e+20, "conduction_bottom_at": "zone-boundary point k = (0, 0, 0.5)", "distance_to_the_next_conduction_band_eV": 0.29, "hole_mass_mₑ": 12, "hole_masses_by_direction_mₑ": {"at 10° from [1−1−1]": 6.8, "at 24° from [110]": 14, "at 3° from [1−11]": 25}, "hole_density_of_states_mass_mₑ": 8.1, "effective_density_of_valence_states_at_300_K_per_cm3": 5.8e+20, "valence_top_at": "Γ", "distance_to_the_next_valence_band_eV": 0.0}, "ground_state": {"method": "r²SCAN+rVV10", "program": "dft", "energy_above_hull_meV_per_atom": 217, "magnetic_order": "none"}, "notes_on_the_results": {"notes": ["Electrons, whose edge lies at the zone-boundary point k = (0, 0, 0.5): 3.73 mₑ along a, 25.4 at 7° from [01−1] and 110 at 7° from [011], with a harmonic mean of 9.47. Their density-of-states mass, with all bands and valleys, is 7.74 mₑ. At the edge's own wavevector, the next band lies 0.44 eV higher. Among the states within 0.1 eV of the edge, that vertical distance falls to about 0.29 eV.", "The remaining notes are on the crystal's structure and ground state.", "The crystal's relaxation moved far from the starting structure.", "Its volume ends 6% smaller than in the measured structure from which it began. The calculation leaves out thermal and zero-point expansion."], "on_the_method": {"known_error": "We have no test on crystals of molecules or on bands as narrow as its electrons' and holes', whose masses depend strongly on the functional, and whose real carriers often hop as small polarons."}}, "run_times": {"this_property": ["r²SCAN+rVV10 single point with band energies, 5 runs (62 atoms, 16 k-points): from 23 s (bands at 27 k-points) to 79 s (bands at 290 k-points) on 16 vCPUs (Intel Xeon), summing to 4.6 min.", "BoltzTraP2, band interpolation and Boltzmann transport (62 atoms, 9 bands, 339 irreducible k-points): 6 s on 4 vCPUs (AMD EPYC).", "Together these used 75 vCPU-minutes."]}}